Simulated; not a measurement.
{"formula": "RbCeTe2", "space_group": "R-3m", "property": "surface energy and band edges", "of": {"face": "(0 0 0 1)", "termination": "half a plane of Rb, with Te at 2.46 Å beneath it as cut"}, "method": {"name": "r²SCAN+rVV10 on a slab", "program": "dft"}, "notes": ["The cut leaves half of one plane on each side, and a face that ends in a whole plane can have very different values.", "The cut breaks 15.9 Rb–Te (3.65 Å) bonds per nm², for the two new faces together.", "The slab is bare and stoichiometric. A learned potential (PET-OMat) chose its cut and starting positions, from which r²SCAN+rVV10 relaxed it, with its middle held.", "The values leave out spin–orbit coupling.", "The remaining notes are on the crystal's structure and ground state.", "r²SCAN leaves the 4f electron of trivalent Ce at the Fermi level, which can make an insulator a metal. A partly filled 4f shell has several states in r²SCAN, and a calculation can end in one that is up to 0.1 eV per atom above the lowest.", "r²SCAN+rVV10 can choose the wrong magnetic order, or give one to a crystal that really has none."], "caution": "Some of these results are doubtful; see the notes after them.", "structure": {"cell": {"a": 4.672, "c": 25.226}, "sites": [["Rb", "3a", 0, 0, 0], ["Ce", "3b", 0, 0, 0.5], ["Te", "6c", 0, 0, 0.236]], "relaxed_in": "r²SCAN+rVV10", "starting_structure": "a measured one from the Crystallography Open Database", "slab": {"atoms": 24, "thickness_A": 25.2, "surface_cell": {"a": 4.67, "b": 8.09, "gamma": 90.0}}}, "values": {"surface_energy_J_per_m2": null, "ionisation_energy_eV": null, "electron_affinity_eV": null}, "ground_state": {"method": "r²SCAN+rVV10", "program": "dft", "energy_above_hull_meV_per_atom": 0, "magnetic_order": "antiferromagnetic"}, "notes_on_the_results": {"notes": ["Those differ slightly, which adds to the error of any difference between the runs, and can by itself fail a check.", "The slab, or the cell that it's set against, may not have kept the crystal's state of spins and orbitals. So its figures are unreliable, and none is given as a value.", "The remaining notes are on the crystal's structure and ground state.", "Beside the open 4f shell of trivalent Ce, the gap in r²SCAN+rVV10 usually opens at the 4f levels, and one of this size was typically a third of HSE06's in our tests."], "on_the_method": {"known_error": "None applies, since it gives no value."}}, "run_times": {"this_property": ["The learned potential PET-OMat, first guess at the structure, which DFT may not use (8 atoms): 11 s on 4 vCPUs (AMD EPYC).", "The learned potential PET-OMat, screening and relaxations of candidate slabs, 3 runs (at most 96 atoms): from 26 s (1 face) to 4.8 min (13 faces) on 16 vCPUs (AMD EPYC), summing to 5.8 min.", "r²SCAN+rVV10 relaxation in a fixed cell (32 atoms, 4 k-points, spin-polarised, cell with vacuum, 4 steps): 6 s on one H100 GPU.", "r²SCAN+rVV10 relaxation in a fixed cell, 3 runs (spin-polarised, cell with vacuum): from 80 s (48 atoms, 4 k-points, 5 steps) to 6.2 min (48 atoms, 9 k-points, 4 steps) on 16 vCPUs (AMD EPYC), summing to 9.0 min.", "r²SCAN+rVV10 single point (32 atoms, 6 k-points, spin-polarised, cell with vacuum): 5 s on one H100 GPU.", "r²SCAN+rVV10 single point, 3 runs (spin-polarised): from 32 s (8 atoms, 96 k-points) to 56 s (16 atoms, 60 k-points) on 4 vCPUs, summing to 2.3 min.", "r²SCAN+rVV10 single point, 5 runs (spin-polarised, cell with vacuum): from 43 s (32 atoms, 4 k-points) to 6.8 min (48 atoms, 12 k-points) on 16 vCPUs, summing to 12 min.", "r²SCAN+rVV10 single point with band energies, 2 runs (48 atoms, spin-polarised, cell with vacuum): 2.5 min (6 k-points, bands at 14 k-points) and 5.8 min (12 k-points, bands at 17 k-points) on 16 vCPUs (AMD EPYC).", "HSE06 single point with band energies (8 atoms, 30 k-points, bands at 3 k-points, spin-polarised): 3.6 min on 16 vCPUs (AMD EPYC).", "r²SCAN+rVV10 single point with band energies (8 atoms, 30 k-points, bands at 1 k-point, spin-polarised): 77 s on 4 vCPUs (Intel Xeon).", "r²SCAN+rVV10 single point with band energies (24 atoms, 24 k-points, bands at 22 k-points, spin-polarised, cell with vacuum): 49 min on 32 vCPUs (AMD EPYC).", "HSE06 single point, with its SCF unconverged, 4 runs (32 atoms, 4 k-points, spin-polarised, cell with vacuum): 10 to 20 min each on 32 vCPUs, summing to 54 min.", "r²SCAN+rVV10 relaxation in a fixed cell, with its SCF unconverged (16 atoms, 8 k-points, spin-polarised, cell with vacuum): 11 min on 4 vCPUs (AMD EPYC 9R45).", "r²SCAN+rVV10 relaxation in a fixed cell, with its SCF unconverged (24 atoms, 15 k-points, spin-polarised, cell with vacuum): 9.8 min on 16 vCPUs (AMD EPYC).", "r²SCAN+rVV10 relaxation in a fixed cell (16 atoms, 8 k-points, spin-polarised, cell with vacuum, 4 steps): 15 min on 16 vCPUs (AMD EPYC).", "r²SCAN+rVV10 relaxation in a fixed cell (24 atoms, 15 k-points, spin-polarised, cell with vacuum, 2 steps): 21 min on 32 vCPUs (AMD EPYC).", "r²SCAN+rVV10 single point (16 atoms, 24 k-points, spin-polarised, cell with vacuum): 7.5 min on 16 vCPUs (AMD EPYC).", "r²SCAN+rVV10 single point (24 atoms, 24 k-points, spin-polarised, cell with vacuum): 27 min on 32 vCPUs (AMD EPYC).", "r²SCAN+rVV10 single point, with its SCF unconverged (24 atoms, 24 k-points, spin-polarised, cell with vacuum): 13 min on 16 vCPUs (AMD EPYC).", "r²SCAN+rVV10 single point with band energies, with its SCF unconverged (24 atoms, 24 k-points, bands at 22 k-points, spin-polarised, cell with vacuum): 15 min on 16 vCPUs (AMD EPYC).", "Together these used 108 vCPU-hours and 10 s of an H100.", "These runs were for 3 cuts of its faces together."]}}